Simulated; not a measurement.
{"formula": "RuCu2Zn8", "space_group": "C2/m", "property": "electric field gradients and quadrupole couplings", "method": {"name": "r²SCAN", "program": "dft", "known_error": "In our tests on 74 crystals, none a known magnet or with a U, 83 quadrupole couplings lay typically 10% from the measured ones, but small ones can be far off, and in four salts with nearly degenerate d orbitals Fe's Mössbauer splittings were mostly 1.6 to 3 times too large."}, "notes": ["The gradients are for atoms at rest. Vzz is the tensor's principal value of largest size. A coupling is the size of eQVzz/h, for the isotope's tabulated quadrupole moment Q (Stone, IAEA, INDC(NDS)-0833, 2021). A site's number counts its element's sites in the structure's order.", "At Ru, Zn1, Zn2, Zn3 and Zn4, a coarser mesh of k-points may change the gradient by up to a quarter, or by 0.04 × 10²¹ V/m² where it is small.", "The gradients are those of the magnetic state, whose order, uneven filling of the orbitals or slight distortion can give a site a gradient or an asymmetry that the structure's symmetry forbids. Where it makes a site's atoms differ, the largest is given. An NQR line leaves out the hyperfine field of that order, which would split it."], "caution": "The crystal's structure or ground state is in some doubt; see the notes after the results.", "values": {"sites": {"Ru": {"Vzz_1e21_V_per_m2": 6.13, "asymmetry": 0.55, "isotope": "101Ru", "quadrupole_coupling_size_MHz": 68.2, "highest_NQR_line_MHz": 19.4}, "Cu": {"Vzz_1e21_V_per_m2": -1.47, "asymmetry": 0.78, "Vzz_axis": "at 89° to its shortest bond (to Zn)", "isotope": "63Cu", "quadrupole_coupling_size_MHz": 7.8, "highest_NQR_line_MHz": 4.28}, "Zn1": {"Vzz_1e21_V_per_m2": -3.18, "asymmetry": 0.3, "isotope": "67Zn", "quadrupole_coupling_size_MHz": 9.39, "highest_NQR_line_MHz": 2.77}, "Zn2": {"Vzz_1e21_V_per_m2": -3.41, "asymmetry": 0.32, "isotope": "67Zn", "quadrupole_coupling_size_MHz": 10.1, "highest_NQR_line_MHz": 2.96}, "Zn3": {"Vzz_1e21_V_per_m2": 4.19, "asymmetry": 0.17, "isotope": "67Zn", "quadrupole_coupling_size_MHz": 12.4, "highest_NQR_line_MHz": 3.69}, "Zn4": {"Vzz_1e21_V_per_m2": 3.74, "asymmetry": 0.67, "isotope": "67Zn", "quadrupole_coupling_size_MHz": 11.0, "highest_NQR_line_MHz": 3.08}}}, "structure": {"cell": {"a": 13.799, "b": 3.638, "c": 6.088, "beta": 107.54}, "sites": [["Ru", "2a", 0, 0, 0], ["Cu", "4i", 0.2697, 0, 0.3592], ["Zn", "4i", 0.0972, 0, 0.4572], ["Zn", "4i", 0.1813, 0, 0.9079], ["Zn", "4i", 0.3612, 0, 0.8149], ["Zn", "4i", 0.4547, 0, 0.2716]], "relaxed_in": "r²SCAN", "starting_structure": "a calculated one from the Alexandria database"}, "ground_state": {"method": "r²SCAN", "program": "dft", "energy_above_hull_meV_per_atom": 55, "magnetic_order": "ferromagnetic", "kind_of_order_is_decided_in_this_method": false}, "notes_on_the_results": {"notes": ["By Löwdin's projections, Cu's d orbitals hold 9.82 electrons, and dxy + dx²−y² − (dxz + dyz)/2 − dz² is 0.00, with z along the axis of Vzz. These counts move charge from anions to cations, so they compare only between sites with like neighbours, and to about 0.03 electron. A positive imbalance makes Vzz more positive, but uneven p orbitals, which aren't counted, often outweigh it.", "The remaining notes are on the crystal's structure and ground state.", "Started from a learned potential's guess instead, DFT relaxes the crystal into another form, with space group Immm and 13.60 Å³ per atom, which is 5 meV per atom lower.", "The magnetic order is undecided, since the lowest states are too close to rank with confidence. DFT often gives a metal weak moments that the real one lacks, so this one's may not be real.", "The ground state leaves out spin–orbit coupling, which is strong on Ru, and can change or remove the moments, and with them the order and any gap."]}, "run_times": {"this_property": ["r²SCAN single point with electric field gradients, 2 runs (11 atoms, spin-polarised): 67 s (648 k-points) and 1.7 min (1,440 k-points) on 16 vCPUs (Intel Xeon).", "r²SCAN single point (11 atoms, 768 k-points, spin-polarised): 67 s on 16 vCPUs (AMD EPYC).", "Together these used 63 vCPU-minutes."]}}